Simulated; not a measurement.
{"material": "amorphous SiO₂/largely crystalline HfO₂ with an oxide layer of 50% Ga and 50% Tc", "family": "dipole layers between amorphous silica and largely crystalline hafnia", "design": {"dopant": "Ga", "codopant": "Tc", "share": 50}, "added_cations_1e14_per_cm2": {"Ga": 3.63, "Tc": 3.63}, "method": "Learned potentials made this structure. NEP89 quenched the two films, and PET-MAD relaxed them, and then, with every mass set to 25 u, melted the middle of the stack at 5000 K, held it at 3200 K for 4.5 ps, cooled it to 1400 K in 9 ps and then to 100 K, and relaxed it. r²SCAN at 500 eV (PAW, Γ point, dipole correction) then relaxed it for up to 12 steps, towards 0.12 eV/Å. Atoms tagged 0 stayed where the potentials put them, and those tagged 2 moved as one body. The undoped stacks' and crystalline oxides' values were calculated beforehand in the DFT code, with the same PAW files. A threshold shift is the vacuum step of a blank, which is the same stack with a layer of HfO₂, less this stack's. In trials with Tc alone, no chain of bonds joined the silica to the hafnia in 8 of 11 cells. The shift of such a cell is that of two separate faces with the oxide between them, and not of a bonded gate stack.", "check_against_measurements": "This method missed its check: for six elements, differences between mean shifts were 0.32 V off, where 0.25 was allowed and predicting no change gives 0.44. That supports a large change's direction, and not its size. The other quantities are unchecked. No measured shift was compared for Ga. No measured shift was compared for Tc.", "limits": "There is no silicon channel, gate metal or fixed charge, and the layer was put at the interface by hand. The potentials have no explicit long-range electrostatics. PET-MAD's energies favour large dipoles more than r²SCAN's do, so it probably exaggerates differences between layers. The slab's free faces can set its gap. The melt's height is fixed by an assumed volume for each oxide, which the added thickness mostly repeats.", "note": "This is one small glass. Its step scatters from glass to glass by 0.6 to 1.2 V, depending on the layer, so only the mean of many is a prediction. A state's shares are as the DFT code divides it among the atoms, and another division would give other shares.", "zero_of_the_shifts": "The blank only adds HfO₂ to HfO₂, which should shift nothing, yet its vacuum step lies 0.26 ± 0.05 V from that of the stack with no layer, for an unknown cause. So the zero of these shifts is unsure by about that much, and those from the blank were mostly more negative than the measured ones. This layer's mean shift is negative from the blank and positive from the stack with no layer, so the calculation doesn't show which way it moves a threshold.", "threshold_shift_of_all_cells_V": {"mean": -0.066, "standard_error": 0.079, "cells": 108, "mean_from_the_stack_with_no_layer": 0.228}, "r2SCAN": {"vacuum_step_hafnia_less_silica_eV": -0.133, "slab_gap_eV": 1.116, "highest_filled_state_shares": {"O": 0.95, "Si": 0.0, "Hf": 0.05, "Ga": 0.0, "Tc": 0.0}, "lowest_empty_state_shares": {"O": 0.46, "Si": 0.0, "Hf": 0.03, "Ga": 0.0, "Tc": 0.51}, "threshold_shift_V": -1.527, "largest_force_left_eV_per_angstrom": 0.142, "dopants": {"Ga": {"effective_coordination_number": 3.95, "oxygen_bond_angstrom": 1.862, "share_of_its_oxygens_on_Si": 0.07, "share_of_its_oxygens_on_Hf": 0.8}, "Tc": {"effective_coordination_number": 4.07, "oxygen_bond_angstrom": 1.727, "share_of_its_oxygens_on_Si": 0.0, "share_of_its_oxygens_on_Hf": 0.59}}, "Si_O_Si_bridges": 48, "oxygens_on_one_Si": 0, "O_O_bonds": 0}, "structure_from_the_learned_potentials": {"cell_angstrom": [10.5, 10.5, 31.0], "elements": "O O O O O O Si O O O O Si O Si O O O O O O Si Si O O O Si O O Si Si O O Si O O O Si Si O O O Si O Si O Si O O O O O Si Si Si O O Si Si O Si O Si O Si O O O Si O O O Si O Hf Hf O O Hf O Hf Hf O O Hf O O Hf O O O O O Hf Hf Hf O O O O O O Hf O Hf O O O Hf O Hf O Hf Hf Hf O O Hf O O O O O O Hf O O O O O O O O Hf O O O Hf Hf O O Hf Hf O O O O Ga Tc O Ga O Ga O Tc O O O O O O O O O Ga O O O O O Tc Tc O", "tags": "0111001010010010101010111001010000101100101101000110011100100100110111011222112211222222211111112221222212221112211111212111122211211221212221111111111111111111111111111111", "positions_angstrom": [[5.513, 0.102, 5.812], [9.75, 0.655, 10.157], [0.058, 6.391, 12.469], [6.281, 7.057, 10.544], [1.048, 9.253, 6.576], [4.401, 6.578, 8.7], [4.32, 3.548, 9.914], [0.268, 1.223, 5.771], [5.743, 1.017, 12.788], [9.171, 1.807, 7.757], [7.974, 6.078, 5.643], [4.504, 2.036, 12.493], [6.774, 4.021, 6.621], [9.333, 6.546, 8.385], [8.205, 0.227, 12.27], [2.059, 8.61, 8.889], [9.736, 8.785, 11.449], [5.366, 3.629, 8.703], [9.388, 6.625, 10.015], [2.837, 3.448, 9.263], [5.142, 7.678, 9.606], [8.251, 4.642, 6.421], [4.418, 4.851, 10.883], [8.049, 6.914, 12.379], [4.571, 3.563, 13.139], [6.03, 10.327, 8.826], [4.247, 4.987, 6.658], [6.404, 0.09, 10.371], [10.263, 1.562, 8.91], [2.539, 8.761, 10.412], [8.074, 7.434, 7.83], [4.642, 2.486, 6.404], [9.298, 1.867, 6.137], [9.106, 3.44, 5.699], [0.393, 0.44, 12.544], [2.879, 0.58, 6.311], [6.632, 10.409, 11.983], [1.571, 6.117, 11.869], [4.71, 0.629, 8.286], [7.489, 8.835, 5.716], [3.141, 1.224, 12.952], [4.408, 0.924, 6.695], [1.876, 7.58, 11.27], [1.853, 0.936, 11.981], [7.22, 0.104, 7.773], [4.334, 5.071, 12.494], [5.75, 8.758, 8.589], [9.016, 5.047, 7.811], [2.831, 7.26, 6.755], [1.625, 2.402, 11.347], [2.248, 10.253, 10.94], [1.318, 0.357, 6.691], [1.547, 7.996, 7.482], [1.492, 3.494, 10.17], [2.811, 5.634, 12.825], [1.35, 4.99, 10.735], [7.268, 7.373, 6.396], [4.265, 6.544, 7.078], [6.279, 8.877, 12.455], [5.257, 3.793, 7.09], [1.049, 0.831, 8.228], [6.477, 7.276, 12.144], [5.643, 7.14, 6.436], [7.098, 10.354, 6.161], [4.544, 2.264, 10.878], [4.122, 8.498, 10.553], [0.276, 7.023, 7.764], [9.648, 10.404, 11.607], [5.443, 6.222, 12.876], [0.183, 3.064, 9.356], [8.124, 0.929, 5.499], [9.425, 7.188, 11.551], [2.402, 7.153, 21.306], [0.441, 1.826, 25.07], [0.442, 7.08, 25.068], [5.694, 2.979, 25.492], [9.234, 9.959, 21.664], [7.574, 1.162, 17.819], [9.196, 8.23, 25.493], [9.193, 9.666, 23.965], [7.295, 1.001, 21.235], [5.628, 7.278, 21.573], [2.187, 8.228, 25.495], [7.441, 7.082, 25.074], [7.441, 0.576, 23.484], [3.941, 0.576, 23.482], [2.192, 4.415, 23.972], [5.692, 8.23, 25.501], [9.192, 5.788, 25.442], [5.724, 4.763, 21.844], [6.413, 7.838, 15.255], [1.577, 2.59, 17.503], [2.057, 3.462, 20.168], [0.398, 0.838, 21.397], [5.748, 8.712, 20.086], [9.189, 7.06, 21.898], [7.445, 3.302, 23.677], [3.942, 5.828, 23.487], [0.445, 5.819, 23.489], [7.218, 2.735, 16.774], [0.443, 3.293, 23.68], [3.941, 7.078, 25.073], [5.689, 0.538, 25.439], [2.191, 9.663, 23.963], [7.584, 7.753, 20.049], [0.442, 8.543, 23.67], [2.195, 5.786, 25.443], [5.693, 4.419, 23.968], [9.384, 4.072, 17.959], [3.948, 0.702, 21.378], [5.389, 0.951, 17.652], [5.691, 9.667, 23.969], [9.196, 4.417, 23.971], [7.395, 6.058, 21.372], [3.813, 9.613, 20.039], [9.125, 4.635, 21.832], [0.861, 0.778, 18.049], [5.76, 9.929, 21.803], [2.19, 2.975, 25.5], [0.454, 9.487, 16.851], [3.942, 3.301, 23.683], [3.417, 2.043, 19.205], [3.329, 5.631, 16.977], [4.087, 5.921, 21.373], [7.69, 4.981, 19.644], [9.191, 0.536, 25.437], [3.943, 8.55, 23.684], [0.441, 0.569, 23.485], [9.151, 1.983, 21.557], [7.094, 10.33, 19.555], [7.441, 5.829, 23.489], [5.514, 1.88, 21.242], [9.212, 3.565, 20.123], [9.192, 2.978, 25.497], [5.69, 5.788, 25.441], [9.609, 1.342, 17.291], [7.442, 1.832, 25.066], [0.515, 6.178, 21.416], [7.441, 8.55, 23.682], [2.19, 0.533, 25.436], [3.941, 1.828, 25.068], [7.414, 4.532, 17.566], [2.216, 7.868, 18.17], [0.327, 7.801, 20.108], [2.058, 9.92, 21.911], [6.019, 6.198, 17.434], [10.431, 3.103, 16.822], [4.52, 5.525, 18.143], [0.062, 3.9, 15.218], [2.062, 8.754, 20.382], [5.671, 8.721, 17.9], [9.182, 8.427, 20.654], [7.994, 5.427, 15.876], [1.404, 8.035, 16.687], [7.49, 10.104, 16.396], [0.38, 2.17, 19.72], [8.339, 7.698, 17.293], [5.318, 3.939, 18.115], [7.752, 2.254, 19.493], [2.533, 8.241, 15.477], [4.587, 6.876, 19.414], [2.248, 4.641, 21.853], [3.908, 2.678, 16.19], [9.696, 5.405, 15.539], [2.776, 0.285, 17.135], [0.946, 10.222, 19.697], [0.349, 6.692, 16.229], [0.494, 4.758, 19.975], [2.245, 1.946, 21.501], [3.828, 1.652, 17.495], [6.943, 8.461, 16.722], [3.54, 4.766, 19.663]]}, "structure_after_r2SCAN": {"cell_angstrom": [10.5, 10.5, 31.0], "elements": "O O O O O O Si O O O O Si O Si O O O O O O Si Si O O O Si O O Si Si O O Si O O O Si Si O O O Si O Si O Si O O O O O Si Si Si O O Si Si O Si O Si O Si O O O Si O O O Si O Hf Hf O O Hf O Hf Hf O O Hf O O Hf O O O O O Hf Hf Hf O O O O O O Hf O Hf O O O Hf O Hf O Hf Hf Hf O O Hf O O O O O O Hf O O O O O O O O Hf O O O Hf Hf O O Hf Hf O O O O Ga Tc O Ga O Ga O Tc O O O O O O O O O Ga O O O O O Tc Tc O", "tags": "0111001010010010101010111001010000101100101101000110011100100100110111011222112211222222211111112221222212221112211111212111122211211221212221111111111111111111111111111111", "positions_angstrom": [[5.513, 0.102, 5.812], [9.768, 0.642, 10.154], [0.059, 6.342, 12.507], [6.287, 7.048, 10.543], [1.048, 9.253, 6.576], [4.401, 6.578, 8.7], [4.32, 3.55, 9.911], [0.268, 1.223, 5.771], [5.769, 1.039, 12.772], [9.171, 1.807, 7.757], [7.974, 6.078, 5.643], [4.523, 2.048, 12.479], [6.774, 4.021, 6.621], [9.333, 6.546, 8.385], [8.224, 0.227, 12.256], [2.059, 8.61, 8.889], [9.784, 8.788, 11.471], [5.366, 3.629, 8.703], [9.437, 6.626, 10.011], [2.837, 3.448, 9.263], [5.148, 7.67, 9.611], [8.251, 4.642, 6.421], [4.416, 4.864, 10.861], [8.074, 6.916, 12.315], [4.608, 3.581, 13.084], [6.03, 10.327, 8.826], [4.247, 4.987, 6.658], [6.424, 0.142, 10.347], [10.263, 1.562, 8.91], [2.53, 8.742, 10.414], [8.074, 7.434, 7.83], [4.642, 2.486, 6.404], [9.298, 1.867, 6.137], [9.106, 3.44, 5.699], [0.409, 0.447, 12.557], [2.879, 0.58, 6.311], [6.65, 10.44, 11.953], [1.612, 6.091, 11.848], [4.71, 0.629, 8.286], [7.489, 8.835, 5.716], [3.163, 1.238, 12.945], [4.408, 0.924, 6.695], [1.803, 7.558, 11.238], [1.874, 0.925, 11.992], [7.22, 0.104, 7.773], [4.369, 5.085, 12.472], [5.75, 8.758, 8.589], [9.016, 5.047, 7.811], [2.831, 7.26, 6.755], [1.635, 2.369, 11.322], [2.252, 10.224, 10.963], [1.318, 0.357, 6.691], [1.547, 7.996, 7.482], [1.493, 3.47, 10.165], [2.85, 5.661, 12.797], [1.331, 4.961, 10.748], [7.268, 7.373, 6.396], [4.265, 6.544, 7.078], [6.27, 8.909, 12.35], [5.257, 3.793, 7.09], [1.049, 0.831, 8.228], [6.496, 7.299, 12.15], [5.643, 7.14, 6.436], [7.098, 10.354, 6.161], [4.541, 2.26, 10.862], [4.103, 8.447, 10.567], [0.276, 7.023, 7.764], [9.674, 10.415, 11.617], [5.468, 6.232, 12.862], [0.176, 3.063, 9.355], [8.124, 0.929, 5.499], [9.436, 7.209, 11.524], [2.865, 7.254, 20.547], [0.873, 1.913, 24.33], [0.874, 7.168, 24.328], [6.126, 3.066, 24.752], [9.671, 10.053, 20.915], [8.064, 1.299, 17.107], [9.627, 8.318, 24.753], [9.624, 9.753, 23.224], [7.741, 1.095, 20.519], [6.041, 7.366, 20.81], [2.619, 8.316, 24.754], [7.873, 7.169, 24.333], [7.873, 0.664, 22.744], [4.373, 0.664, 22.741], [2.624, 4.502, 23.231], [6.124, 8.317, 24.761], [9.624, 5.875, 24.702], [6.163, 4.859, 21.092], [6.983, 7.904, 14.578], [2.052, 2.799, 16.907], [2.478, 3.572, 19.39], [0.82, 0.947, 20.672], [6.188, 8.822, 19.376], [9.651, 7.155, 21.149], [7.877, 3.39, 22.937], [4.374, 5.915, 22.746], [0.877, 5.906, 22.749], [7.612, 2.856, 16.074], [0.875, 3.381, 22.939], [4.373, 7.166, 24.333], [6.121, 0.626, 24.698], [2.623, 9.751, 23.223], [8.014, 7.867, 19.342], [0.874, 8.63, 22.93], [2.626, 5.873, 24.703], [6.125, 4.506, 23.227], [9.833, 4.183, 17.243], [4.388, 0.813, 20.656], [5.857, 0.936, 16.876], [6.123, 9.754, 23.229], [9.627, 4.504, 23.23], [7.837, 6.157, 20.639], [4.242, 9.716, 19.286], [9.54, 4.732, 21.101], [1.265, 0.957, 17.338], [6.199, 10.023, 21.059], [2.622, 3.063, 24.759], [0.813, 9.689, 16.091], [4.374, 3.389, 22.942], [3.96, 2.115, 18.494], [3.819, 5.63, 16.243], [4.521, 5.983, 20.631], [8.14, 5.102, 18.891], [9.623, 0.623, 24.697], [4.375, 8.637, 22.944], [0.873, 0.657, 22.745], [9.585, 2.088, 20.853], [7.545, 10.432, 18.818], [7.873, 5.916, 22.749], [5.96, 1.972, 20.527], [9.636, 3.682, 19.405], [9.624, 3.065, 24.756], [6.122, 5.875, 24.701], [10.062, 1.541, 16.536], [7.874, 1.92, 24.326], [0.977, 6.278, 20.682], [7.873, 8.638, 22.942], [2.622, 0.621, 24.695], [4.373, 1.916, 24.327], [7.934, 4.671, 16.78], [2.606, 7.91, 17.168], [0.799, 7.912, 19.369], [2.487, 10.025, 21.168], [6.477, 6.291, 16.596], [10.969, 3.359, 16.099], [5.036, 5.611, 17.396], [0.632, 4.076, 14.466], [2.49, 8.876, 19.665], [6.176, 8.782, 17.175], [9.637, 8.52, 19.908], [8.521, 5.456, 15.053], [1.75, 8.256, 15.76], [8.087, 10.133, 15.753], [0.777, 2.277, 19.001], [8.809, 7.675, 16.7], [5.829, 4.052, 17.474], [8.2, 2.345, 18.777], [2.82, 8.584, 14.507], [5.012, 6.973, 18.605], [2.673, 4.738, 21.101], [4.398, 2.79, 15.587], [10.149, 5.564, 14.422], [3.166, 0.419, 16.402], [1.361, 10.347, 18.94], [0.688, 6.955, 15.241], [0.92, 4.866, 19.242], [2.685, 2.043, 20.715], [4.319, 1.675, 16.815], [7.488, 8.512, 16.065], [3.959, 4.848, 18.902]]}, "run_times": ["melt and quench of 2 cells with the learned potential PET-MAD, 64 runs (172 atoms): 3,094 to 6,171 s each on 4 vCPUs (AMD EPYC, Intel Xeon).", "r²SCAN relaxation, 128 runs (172 atoms): 133 to 1,219 s each on 16 vCPUs (AMD EPYC, Intel Xeon).", "HSE06 single point, 4 runs (172 atoms): 680 to 1,584 s each on 16 vCPUs (AMD EPYC, Intel Xeon)."]}